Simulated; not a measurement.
{"formula": "MgCO3", "space_group": "R-3c", "property": "the elastic constants, and the bulk, shear and Young's moduli", "method": {"name": "small strains, starting from the crystal as relaxed in rVV10", "program": "VASP 6.6.1", "run_in": "rVV10", "as_run": ["VASP strained the relaxed crystal, in rVV10."], "by_quantity": ["bulk modulus: rVV10, Hill's mean"], "in_general": "The cell is strained slightly along each independent direction, its atoms are relaxed, and the elastic constants are read from the stresses, in the ground state's own method and magnetic order. The moduli are Hill's means for a dense polycrystal at 0 K. They say how a perfect crystal gives at first, and nothing of when it yields or breaks. Our DFT code, VASP or ABINIT gives the forces and stresses, and our own scripts fit the constants to them. Outside our DFT code they also relax the atoms, and they correct VASP's stress for its cutoff."}, "notes": ["VASP strained the relaxed crystal, in rVV10."], "values": {"bulk_modulus_in_GPa": 112, "shear_modulus_in_GPa": 67, "Young's_modulus_in_GPa": 167}, "structure": {"cell": {"a": 4.678, "c": 15.044}, "sites": [["Mg", "6b", 0, 0, 0], ["C", "6a", 0, 0, 0.25], ["O", "18e", 0.2774, 0, 0.25]], "relaxed_in": "rVV10", "starting_structure": "a measured one from the Crystallography Open Database"}, "notes_on_the_results": {"notes": ["Elastic constants in GPa (atoms relaxed under strains of about 1%, x along a and y in the plane of a and b): C₁₁ = 254, C₁₂ = 73.8, C₁₃ = 59.6, C₃₃ = 152, C₄₄ = 55.0, C₁₄ = 19.6.", "A polycrystal, by Hill's mean: bulk modulus 112 GPa, shear modulus 66.9 GPa, Young's modulus 167 GPa, Poisson's ratio 0.25."]}, "run_times": {"this_calculation": ["The learned potential PET-OMat, finite-difference Hessian to precondition DFT's relaxation, 4 runs (10 atoms): 9 s each on 4 vCPUs (AMD EPYC), summing to 36 s.", "VASP, rVV10 relaxation in a fixed cell for the elastic constants, 4 runs (10 atoms, 200 k-points): from 75 s (2 steps) to 2.2 min (3 steps) on 16 vCPUs, summing to 6.7 min.", "Together these used 1.8 vCPU-hours."]}}